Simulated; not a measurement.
{"property": "binding energies and charge levels of a defect pair", "host": "monoclinic ZrO₂", "formula": "ZrO2", "space_group": "P2_1/c", "defect": "Al on a site of Zr next to an interstitial F", "symbol": "Al_Zr–F_i", "method": "The defects' values and the gaps are calculated by DFT, and not measured. The main ones are the hybrid HSE06's, with PBE0's and r²SCAN's beside them where those were obtained. The program is the DFT code, a plane-wave PAW code, at 420 eV, with one mean-value k-point in each supercell. In every functional the cell is held at r²SCAN's lattice, and the host's sites and the distances between them are r²SCAN's. At each charge r²SCAN relaxed many starts in the small cell (sites, bonds made or broken, spins and random moves), and the best of those in the main cell. HSE06 then relaxed the best few at the charges that might be stable, with further starts where a carrier might settle on one atom. PBE0, whose gap is wider, relaxed HSE06's lowest states again. Charged cells have Kumagai and Oba's correction (Phys. Rev. B 89, 195205), by our own code, with the static permittivity. Band edges are the perfect crystal's in the same functional, a hybrid's from a coarse mesh plus r²SCAN's change to a fine one, and they aren't shifted to the measured gap. As a check of the size, r²SCAN's lowest structures were relaxed again in the large cell. There is no spin–orbit coupling, dispersion term or vibrational energy. Each run's spin is collinear and fixed. Open shells with no net spin were tried only on dangling bonds in a covalent crystal, or where some moments had turned over by themselves. Holes on separate anions were mostly tried only with parallel spins, so their net spin is undecided.", "known_error": "Against 60 measured levels of pairs, most of them in Si and none a deep one in an oxide, this method's HSE06 missed by 0.09 eV on average and by at most 0.42, so close levels or spins may be in the wrong order, and 14 of the 60 came out metastable or at or beyond a band's edge. Against 18 measured binding energies HSE06 missed by 0.21 eV on average and by at most 0.74, nearly always binding too strongly. Other functionals' values weren't checked against measurements. Levels in wide-gap oxides and nitrides are probably less sure, since they move with the share of exact exchange. The large cell moved about 95% of r²SCAN's levels and bindings by 0.09 eV or less, though it tends to move a layered host's further. Searching 61 defects again, with three times the random moves, found a lower state in HSE06 for 5 of them, by 0.2 to 0.5 eV, and at 7 of 183 stable charges.", "definitions": "The two parts are nearest neighbours of their kinds of site, and an interstitial lies beside its partner or on an atom beside it. A binding energy is the separate parts' energy less the pair's, so it's positive where they attract. At a fixed charge the parts share it in the cheapest way that their counted states allow, which may leave a hole (h⁺) or an electron (e⁻) to the crystal. At a given Fermi level each has its own stable charge, and electrons come and go at that level. A neutral defect is the lowest of its neutral state and its charged ones with their carriers given to the crystal, at the band's edge or self-trapped. Each charge has the lowest sites, shape and spin that were found for it, so a level may join states on unlike sites. Levels are thermodynamic. Stable charges, structures and unlabelled values are HSE06's. A level at or just beyond an edge is of a localised state, and may lie inside the real gap, above all where HSE06's is too narrow. Another functional's values are for the same charges, from its own valence band, and may lie outside its own gap. They're left out where no such state was obtained in it, or its lowest isn't counted. A state isn't counted if a carrier has over 30% of its weight spread on the far half of the atoms, so shallow, hydrogen-like levels are missing, and such a donor or acceptor shows as charged across the gap. Nor is one in which the host breaks down at an extreme charge, by joining its anions with more holes than the parts bring or by further atoms leaving their sites, though most that have a milder charge's shape do count, as do most pairs with v_O at +2. Such states weren't searched in full. A state's energy is its cell's less the perfect cell's, with its electrons exchanged at the valence band's top and no reservoir for its atoms. Its nearest atoms are in Å from its middle. An atom's moment is the spin in its share of the cell, which can be a neighbour's dangling bond's. A small v is a vacancy.", "notes_with_values_in_HSE06_unless_they_name_another_method": ["Some of these results are doubtful; see the notes after them."], "band_gap_eV": {"HSE06": 5.21, "PBE0": 5.97, "r2SCAN": 4.16}, "binding_energies": {"at_fixed_charge": [{"reaction": "Al_Zr(0) + F_i(0) → Al_Zr–F_i(0)", "binding_eV": {"HSE06": 2.02, "PBE0": 2.02}}, {"reaction": "Al_Zr(-1) + F_i(-1) → Al_Zr–F_i(-2)", "binding_eV": {"HSE06": 0.14, "PBE0": 0.14, "r2SCAN": 0.17, "r2SCAN_in_the_large_cell": 0.2}}], "by_fermi_level_in_HSE06": [{"fermi_level": "the host's own trapped hole's", "reaction": "Al_Zr(+1) + F_i(+1) + 2 e⁻ → Al_Zr–F_i(0)", "binding_eV": {"HSE06": 1.31}}, {"fermi_level": "mid-gap", "reaction": "Al_Zr(-1) + F_i(-1) → Al_Zr–F_i(-2)", "binding_eV": {"HSE06": 0.14}}, {"fermi_level": "the conduction band's bottom", "reaction": "Al_Zr(-1) + F_i(-1) → Al_Zr–F_i(-2)", "binding_eV": {"HSE06": 0.14}}], "between_neutral_defects_in_HSE06": {"binding_eV": {"HSE06": 2.02}, "with_their_carriers_in_the_crystal": []}}, "stable_charges_in_HSE06": [0, -2], "charge_transition_levels": [{"transition": "(0/-2)", "above_valence_band_eV": {"HSE06": 2.05, "PBE0": 2.43}, "below_conduction_band_in_HSE06_eV": 3.16}], "levels_of_metastable_charges_between": [{"transition": "(0/-1)", "above_valence_band_eV": {"HSE06": 2.33}, "below_conduction_band_in_HSE06_eV": 2.88}, {"transition": "(-1/-2)", "above_valence_band_eV": {"HSE06": 1.77, "r2SCAN": 1.07}, "below_conduction_band_in_HSE06_eV": 3.44}], "parts_alone": {"Al_Zr": {"stable_charges_in_HSE06": [1, 0, -1], "charge_transition_levels": [{"transition": "(+1/0)", "above_valence_band_eV": {"HSE06": 0.54, "PBE0": 0.92, "r2SCAN": 0.0, "r2SCAN_in_the_large_cell": -0.01}, "below_conduction_band_in_HSE06_eV": 4.67}, {"transition": "(0/-1)", "above_valence_band_eV": {"HSE06": 0.91, "PBE0": 1.3, "r2SCAN": 0.26, "r2SCAN_in_the_large_cell": 0.25}, "below_conduction_band_in_HSE06_eV": 4.3}]}, "F_i": {"stable_charges_in_HSE06": [1, 0, -1], "charge_transition_levels": [{"transition": "(+1/0)", "above_valence_band_eV": {"HSE06": 0.52, "PBE0": 0.9, "r2SCAN": -0.06, "r2SCAN_in_the_large_cell": -0.05}, "below_conduction_band_in_HSE06_eV": 4.69}, {"transition": "(0/-1)", "above_valence_band_eV": {"HSE06": 1.3, "PBE0": 1.68, "r2SCAN": 0.65, "r2SCAN_in_the_large_cell": 0.66}, "below_conduction_band_in_HSE06_eV": 3.91}]}}, "states": [{"method": "HSE06", "charge": 0, "stable_for_fermi_levels_eV": [0.0, 2.05], "net_spin_μB": 0, "structure": "One O lies between the sites, with 1 O at 1.44 Å and 3 Zr at 2.19 to 2.52 Å. One F lies 0.96 Å from a 3-fold site of O, with 2 Zr at 2.14 to 2.18 Å, 7 O at 2.41 to 2.76 Å and 1 Al at 2.60 Å. One Al lies on a 7-fold site of Zr, with 5 O at 1.83 to 2.20 Å.", "energy_eV": {"HSE06": 2846.565}, "of_which_Kumagai_Oba_correction_eV": 0, "nearest_atoms": ["O 0.15 0.22 -1.97", "F -0.69 -0.78 0.05", "Al 0.54 0.56 1.92", "O 0.22 -0.90 -2.88", "O -0.58 -0.77 2.53", "O 1.27 1.94 2.97", "O -0.91 1.56 1.24", "O 1.78 -0.35 0.75", "Zr 1.02 -1.61 -0.94", "Zr -1.80 0.99 -0.58", "Zr 1.49 0.71 -3.63", "O 1.77 -0.52 3.38", "O -3.08 -0.52 0.70", "O -0.65 -2.81 -1.42", "O -0.67 2.54 -1.29", "O 2.61 -0.50 -1.90", "O -0.21 1.82 -4.02", "O 1.82 2.31 0.33", "O -2.57 -0.51 -1.94", "Zr -2.22 -1.96 2.06", "O 2.20 2.13 -2.25", "O -1.07 -3.47 1.30"], "next_state_found": {"method": "HSE06", "higher_by_eV": {"HSE06": 1.49}, "net_spin_μB": 2, "structure": "One O lies between the sites, with 3 O at 2.07 to 2.61 Å, 3 Zr at 2.22 to 2.24 Å and 1 F at 2.40 Å. One F lies between the sites, with 3 Zr at 2.14 to 2.60 Å and 6 O at 2.40 to 2.75 Å. One Al lies 0.42 Å from a 7-fold site of Zr, with 5 O at 1.84 to 1.94 Å. A 3-fold site of O is empty, 1.48 Å from the O, 1.16 Å from the F and 2.51 Å from the Al. Its largest moments, in μB, are 0.85 on O, 0.62 on O and 0.36 on O."}}, {"method": "HSE06", "charge": -1, "stable_for_fermi_levels_eV": null, "net_spin_μB": 1, "structure": "One O lies between the sites, with 4 O at 2.07 to 2.68 Å, 3 Zr at 2.21 to 2.26 Å and 1 F at 2.40 Å. One F lies between the sites, with 3 Zr at 2.14 to 2.64 Å, 7 O at 2.40 to 2.77 Å and 1 Al at 2.68 Å. One Al lies 0.32 Å from a 7-fold site of Zr, with 5 O at 1.84 to 2.13 Å. A 3-fold site of O is empty, 1.49 Å from the O, 1.11 Å from the F and 2.41 Å from the Al. Its largest moments, in μB, are 0.62 on O and 0.35 on O.", "energy_eV": {"HSE06": 2848.892}, "of_which_Kumagai_Oba_correction_eV": 0.153}, {"method": "HSE06", "charge": -2, "stable_for_fermi_levels_eV": [2.05, 5.21], "net_spin_μB": 0, "structure": "One O lies between the sites, with 3 Zr at 2.02 to 2.32 Å, 1 F at 2.40 Å and 3 O at 2.41 to 2.63 Å. One F lies between the sites, with 3 Zr at 2.16 to 2.47 Å, 7 O at 2.40 to 2.76 Å and 1 Al at 2.73 Å. One Al lies 0.33 Å from a 7-fold site of Zr, with 5 O at 1.83 to 2.14 Å. A 3-fold site of O is empty, 1.29 Å from the O, 1.27 Å from the F and 2.43 Å from the Al.", "energy_eV": {"HSE06": 2850.657}, "of_which_Kumagai_Oba_correction_eV": 0.447, "nearest_atoms": ["O 0.26 0.45 -1.54", "F -0.75 -1.00 0.09", "Al 0.61 0.58 1.85", "Zr -1.53 0.97 -0.75", "O -0.54 -0.72 2.46", "O 1.31 1.98 2.87", "O -0.84 1.55 1.14", "O 1.84 -0.31 0.69", "Zr 0.94 -1.49 -1.15", "O 1.80 -0.47 3.29", "Zr 1.35 0.59 -3.58", "O 0.44 -1.21 -3.27", "O -3.06 -0.51 0.58", "O -0.60 -2.81 -1.56", "Zr -2.15 -1.90 1.92", "O -0.76 2.79 -1.34", "O 2.67 -0.49 -2.00", "O 2.20 2.13 -2.36", "O 1.85 2.36 0.23", "O -1.07 -3.48 1.20", "O -2.48 -0.49 -2.09", "O -0.27 1.75 -4.02"], "next_state_found": {"method": "HSE06", "higher_by_eV": {"HSE06": 0.05}, "net_spin_μB": 0, "structure": "One Al lies on a 7-fold site of Zr, with 4 O at 1.82 to 1.89 Å. One O lies between the sites, with 3 Zr at 2.03 to 2.35 Å, 1 F at 2.38 Å, 3 O at 2.44 to 2.59 Å and 1 Al at 2.64 Å. One F lies between the sites, with 3 Zr at 2.21 to 2.45 Å and 8 O at 2.38 to 2.87 Å. A 3-fold site of O is empty, 2.35 Å from the Al, 1.14 Å from the O and 1.32 Å from the F."}}], "search": {"charges_tried": [-4, -3, -2, -1, 0, 1, 2], "r2SCAN_relaxations_in_the_small_cell": 520, "r2SCAN_relaxations_in_the_main_cell": 55, "HSE06_relaxations": 29}, "host_crystal": {"lattice": "relaxed in r²SCAN", "primitive_cell_Å": ["5.1540 0.0000 -0.0098", "0.0000 5.2256 0.0000", "-0.8618 0.0000 5.2606"], "atoms_Å": ["Zr 0.9036 0.2201 1.5249", "Zr 3.3885 5.0055 3.7259", "Zr 3.8195 2.8328 1.0956", "Zr 0.4727 2.3927 4.1552", "O -0.1904 3.8812 2.7459", "O 4.4826 1.3444 2.5049", "O 4.0516 1.2684 5.1352", "O 0.2405 3.9572 0.1156", "O 1.6574 0.8734 3.4432", "O 2.6348 4.3522 1.8076", "O 2.2039 3.4861 4.4379", "O 2.0883 1.7394 0.8129"], "static_permittivity_in_r2SCAN_xx_yy_zz": [22.5, 21.0, 16.8], "supercells": {"small": {"atoms": 72, "nearest_image_Å": 9.6}, "main": {"atoms": 144, "nearest_image_Å": 12.5, "matrix": [[-1, -2, -1], [1, -2, 1], [-2, 1, 1]], "k_point": [0.23, -0.23, 0.208]}, "large": {"atoms": 288, "nearest_image_Å": 16}}}, "notes_on_the_results": {"notes_with_values_in_HSE06_unless_they_name_another_method": ["Al_Zr–F_i(0) is metastable: in r²SCAN the same atoms are 0.32 eV lower as another defect, which isn't counted and wasn't itself searched. There: One F lies 0.37 Å from a 3-fold site of O, with 1 Al at 1.96 Å, 2 Zr at 2.17 to 2.32 Å and 8 O at 2.46 to 2.77 Å. One Al lies 0.41 Å from a 7-fold site of Zr, with 5 O at 1.89 to 1.96 Å and 1 F at 1.96 Å. One O lies 0.81 Å from a 3-fold site of O, with 1 O at 1.46 Å, 1 Al at 1.90 Å and 2 Zr at 2.36 to 2.69 Å.", "In r²SCAN, at some Fermi levels, the atoms of Al_Zr–F_i are lower as another defect of charge +2, which isn't counted. There: One O lies between the sites, with 2 O at 1.44 to 1.45 Å and 1 Zr at 2.77 Å. One Al lies 0.56 Å from a 7-fold site of Zr, with 5 O at 1.84 to 1.99 Å. One F lies 0.34 Å from a 3-fold site of O, with 2 Zr at 2.08 to 2.10 Å and 3 O at 2.50 to 2.60 Å. Of the host's other atoms, these have drawn apart: Zr–O from 2.05 to 2.68 Å.", "Al_Zr–F_i(+1) has a state in which atoms of the host have joined or left their sites to take the further holes, which isn't counted. It would lie under the less positive charges for a Fermi level below 0.73 eV.", "Al_Zr–F_i(+2) has a state in which atoms of the host have joined or left their sites to take the further holes, which isn't counted. It would lie under the less positive charges for a Fermi level below 1.13 eV.", "Al_Zr(+1) has a state in which atoms of the host have joined or left their sites to take the further holes, which isn't counted. It would lie under the less positive charges for a Fermi level below 1.12 eV. The state that is given lies 0.79 eV above it.", "Al_Zr(+2) has a state in which atoms of the host have joined or left their sites to take the further holes, which isn't counted. It would lie under the less positive charges for a Fermi level below 1.07 eV.", "F_i(+1) is metastable: in r²SCAN the same atoms are 1.61 eV lower as another defect, which isn't counted and wasn't itself searched. There: One F lies on a 3-fold site of O, with 3 Zr at 2.17 to 2.27 Å and 5 O at 2.39 to 2.73 Å. One O lies 0.77 Å from a 3-fold site of O, with 1 O at 1.47 Å and 3 Zr at 2.17 to 2.36 Å. Those two atoms are 2.39 Å apart.", "F_i(+1) is metastable: in HSE06 the same atoms are 0.39 eV lower as another defect, which isn't counted and wasn't itself searched. There: One O lies between the sites, with 3 O at 2.06 to 2.31 Å, 3 Zr at 2.28 to 2.73 Å and 1 F at 2.39 Å. One F lies on a 3-fold site of O, with 3 Zr at 2.18 to 2.28 Å and 5 O at 2.39 to 2.70 Å. Those two atoms are 2.39 Å apart. Its largest moments, in μB, are 1.18 on O, 0.43 on O, 0.29 on O and 0.10 on O.", "F_i(0) has more of the host's atoms off their sites than at -1, so its further carriers may be held by the rearranged host as much as by the defect.", "In r²SCAN, at some Fermi levels, the atoms of F_i are lower as another defect of charge +1, which isn't counted. There: One F lies on a 3-fold site of O, with 3 Zr at 2.17 to 2.27 Å and 5 O at 2.39 to 2.73 Å. One O lies 0.77 Å from a 3-fold site of O, with 1 O at 1.47 Å and 3 Zr at 2.17 to 2.36 Å. Those two atoms are 2.39 Å apart.", "In HSE06 the host traps a hole by itself, 0.17 eV from the band's edge, so a further one that a defect holds no more than 0.05 eV deeper isn't counted."]}, "run_times": ["search of many r²SCAN relaxations, four at a time, in the small cell, 10 runs (72 to 73 atoms): 759 to 2,037 s each on 16 vCPUs (AMD EPYC).", "r²SCAN relaxation, in the main cell, 56 runs: 39 to 435 s each on 8 vCPUs (AMD EPYC).", "HSE06 band edges, in the primitive cell (12 atoms): 15 s on 32 vCPUs (AMD EPYC).", "r²SCAN band edges, in the primitive cell, 2 runs (12 atoms): 4 to 33 s each on 32 vCPUs (AMD EPYC).", "HSE06 relaxation, in the main cell, 30 runs: 6 to 22 s each on one H100.", "r²SCAN relaxation, in the large cell, 3 runs: 4 to 7 s each on one H100.", "PBE0 relaxation, in the main cell, 3 runs: 6 to 7 s each on one H100.", "PBE0 band edges, in the primitive cell (12 atoms): 13 s on 32 vCPUs (AMD EPYC)."]}